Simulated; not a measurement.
{"formula": "K2TlGaO4", "space_group": "I-4", "property": "relaxed structure and formation energy", "method": {"name": "r²SCAN", "program": "dft", "known_error": "On oxides and halides in our tests, it missed measured formation enthalpies by 0.07 eV per atom and volumes by 1% on average. Its competing phases and elements may have used any of our builds. Put on one zero, their energies agreed within 0.13 meV per atom in nine of ten, but about one magnetic run in fifty ended in another state."}, "notes": ["A learned potential took the relaxation's first steps, and DFT finished it. No distortion of lower symmetry was looked for, except any that an order of spins or orbitals brings, so the crystal may be unstable against one.", "The values with spin–orbit coupling rest on a further run, with no atom moved. All the others leave it out.", "The hull is built from a list of measured and predicted phases of these elements, in the same method. Most of those were relaxed by a learned potential and then loosely by DFT, which in a few left the potential's cell as it was.", "Without spin–orbit coupling, which lowers free atoms of Tl, Pb, Bi and Po, the cohesive energy is too high.", "A label such as K1 counts that element's sites, in the structure's order.", "The formation energy is relative to bcc K, hcp Tl, α-Ga and O₂ molecules.", "Our list of phases has no other structure of this formula, so none was compared.", "The gap in r²SCAN is typically 20 to 30% too narrow, by our tests."], "values": {"formation_energy_eV_per_atom": -1.564, "energy_above_hull_meV_per_atom": 50, "cohesive_energy_eV_per_atom": 3.81, "band_gap_eV": 1.84, "gap_is_direct": true, "least_direct_gap_eV": 1.84, "density_g_per_cm3": 5.12, "volume_Å3_per_atom": 16.86, "magnetic_order": "none", "formation_energy_with_spin_orbit_eV_per_atom": -1.557, "band_gap_with_spin_orbit_eV": 1.85, "least_direct_gap_with_spin_orbit_eV": 1.85, "dimensions_of_bonding": 3, "is_polar": false, "nearest_neighbours_Å": {"Ga–O": 1.86, "Tl–O": 2.15, "K–O": 2.62}, "neighbours": {"K1": "8 O (4 at 2.62 and 4 at 3.40 Å)", "K2": "8 O (4 at 2.77 and 4 at 3.33 Å)", "Tl": "4 O at 2.15 Å [TlO₄ tetrahedron, angles 103 to 124°]", "Ga": "4 O at 1.86 Å [GaO₄ tetrahedron, angles 104 to 122°]", "O": "1 Ga at 1.86 Å, 1 Tl at 2.15 Å (Ga–O–Tl 124°) and 4 K (2 at 2.62 to 2.77 and 2 at 3.33 to 3.40 Å)"}, "shortest_distances_of_other_pairs_Å": {"K–K": 3.53, "K–Tl": 3.53, "K–Ga": 3.53, "Tl–Ga": 3.53}, "lowest_mixture_of_other_formulas": [{"formula": "KGaO2", "space_group": "Pbca", "share_of_atoms": 0.5, "formation_energy_eV_per_atom": -2.046, "structure_is_from": "the Materials Project"}, {"formula": "KTlO2", "space_group": "R-3m", "share_of_atoms": 0.5, "formation_energy_eV_per_atom": -1.182, "structure_is_from": "the Materials Project"}], "energy_above_that_mixture_meV_per_atom": 50}, "structure": {"cell": {"a": 5.946, "c": 7.631}, "sites": [["K", "2a", 0, 0, 0], ["K", "2c", 0, 0.5, 0.25], ["Tl", "2b", 0, 0, 0.5], ["Ga", "2d", 0, 0.5, 0.75], ["O", "8g", 0.1582, 0.2783, 0.6313]], "relaxed_in": "r²SCAN", "before_relaxation": {"source": "a calculated one from the Alexandria database", "space_group": "I-4", "cell": {"a": 5.982, "c": 7.967}, "sites": [["K", "2a", 0, 0, 0], ["K", "2c", 0, 0.5, 0.25], ["Tl", "2b", 0, 0, 0.5], ["Ga", "2d", 0, 0.5, 0.75], ["O", "8g", 0.158, 0.2775, 0.6327]]}}, "notes_on_the_results": {"notes": ["Through its 4 O, Tl shares corners with 4 Ga. Through its 4 O, Ga shares corners with 4 Tl. That count leaves out K.", "No moments survive from a start with parallel spins.", "The band gap is direct, at Γ."]}, "run_times": {"relaxation_and_ground_state": ["The learned potential PET-MAD, first guess at the structure, which DFT may not use (8 atoms): 9 s on 4 vCPUs (AMD EPYC).", "r²SCAN single point, 3 runs (8 atoms): from 12 s (4×4×4 k-mesh) to 16 s (4×4×4 k-mesh, spin-polarised) on 4 vCPUs (Intel Xeon), summing to 43 s.", "r²SCAN relaxation (8 atoms, 4×4×4 k-mesh, 5 steps): 19 s on 4 vCPUs (Intel Xeon).", "r²SCAN single point with band energies, 2 runs (8 atoms, 4×4×4 k-mesh): 6 s (bands at 3 k-points) and 21 s (bands at 73 k-points) on 4 vCPUs (Intel Xeon).", "r²SCAN+SOC single point with band energies (8 atoms, 4×4×4 k-mesh, bands at 8 k-points): 13 s on 4 vCPUs (Intel Xeon).", "Together these used 7.4 vCPU-minutes."]}}